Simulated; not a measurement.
{"formula": "Dy2O3", "space_group": "Ia-3", "property": "a lanthanide's 4f levels, the gap with them, and whether a valence holds", "method": {"name": "r²SCAN+U on the 4f shell, starting from the crystal as relaxed in r²SCAN", "program": "our DFT code", "settings": {"U": 5, "valence": 3}, "run_in": "r²SCAN+U, with Dy³⁺ and U = 5 eV", "in_general": "The crystal is recalculated, unmoved, with U on the 4f electrons, their spins usually parallel, without spin–orbit coupling or multiplets. Gaps are mostly too narrow: at U = 5 eV, EuO gets 0.3 eV in its measured cell, against 0.9 measured (Steeneken, arXiv:1203.6771), and less if relaxed without U. Trivalent ions' 4f levels lie too low against anions' states (empty ones by 1.5–2.5 eV in four oxides), widening Ce³⁺'s gaps. Our DFT code or VASP gives the states and their weights on the 4f shell, and our own scripts steer the shell to its valence and read the levels from those weights.", "caveats": ["This method tends to put a trivalent ion's 4f levels too low against an anion's states. At U = 5 eV, measured gaps put that error at 1.5 to 2.5 eV for the empty levels of four oxides. Filled levels seem at least as far off, and the error may be different beside other anions. The filled level here may really lie above the anion's states.", "The U of 5 eV was chosen here among published values, partly by the measured gaps of the lanthanides' sesquioxides, which may have included this crystal.", "Our PAW files hold the 4f electrons of Dy in the core, as those of a trivalent ion, so its 4f moments and levels are left out unless a method treats that shell by name."]}, "notes": ["Which orbitals are filled was chosen by a search in PBEsol+U, which doesn't prove that no filling is lower."], "structure": {"cell": {"a": 10.598}, "sites": [["Dy", "8a", 0, 0, 0], ["Dy", "24d", 0.2825, 0, 0.25], ["O", "48e", 0.0986, 0.141, 0.6295]], "relaxed_in": "r²SCAN", "starting_structure": "a calculated one from the Materials Project"}, "values": {"band_gap_with_the_4f_electrons_by_r²SCAN+U_in_eV": 4.28, "position_of_the_highest_filled_4f_level_by_r²SCAN+U_in_eV": -1.0, "position_of_the_lowest_empty_4f_level_by_r²SCAN+U_in_eV": 5.2, "whether_the_4f_shell_keeps_its_valence_in_r²SCAN+U": true}, "notes_on_the_results": {"notes": ["4f levels: our DFT code calculated the crystal again in r²SCAN+U, with U − J = 5 eV on Dy's 4f electrons, which are in the valence, without spin–orbit coupling and without moving an atom. It started Dy as Dy³⁺, 4f⁹, with all 4f spins parallel.", "The shell keeps that count. Its empty orbitals take 0.06 electrons more, by mixing with the neighbours' states.", "The highest filled 4f level is centred 1.0 eV below the top of the filled states that are less than half 4f, and the lowest empty one 5.2 eV above that top. This method tends to put a trivalent ion's 4f levels too low against an anion's states. At U = 5 eV, measured gaps put that error at 1.5 to 2.5 eV for the empty levels of four oxides. Filled levels seem at least as far off, and the error may be different beside other anions. The filled level here may really lie above the anion's states.", "Band gap with the 4f electrons: 4.28 eV, from states that are 3% 4f to states that are 0% 4f.", "The spin moment on Dy is 4.94 μB, and the net spin moment 10.00 μB per formula unit. By Hund's rules the free ion has an orbital moment too, which is left out here, and which adds to the spin, for J = 15/2 and gJ = 10.00 μB."]}, "run_times": {"this_calculation": ["Our DFT code, r²SCAN+U ground state and band edges, after a search of 4f occupations in PBEsol+U (40 atoms, 3×3×3 k-mesh, spin-polarised): 27 min on 32 vCPUs (AMD EPYC)."]}}